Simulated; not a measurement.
{"formula": "NbFe3", "space_group": "R-3m", "property": "Bader charges", "method": {"name": "r²SCAN, with Bader's analysis of the density", "program": "our DFT code", "known_error": "In our tests on over 100 crystals, our DFT code's and VASP's mean charges of an element differed by 0.01 e in the median, and by about 0.3 e at most, in perchlorates, where our DFT code's match a calculation with all the electrons."}, "notes": ["Sites are numbered by element in the order of the structure's list, and are given only where an element's atoms differ by 0.05 e or more.", "A Bader charge is not an oxidation state: in a salt it's usually smaller, and in an alloy it also counts how the atoms share the space.", "Our own script averages the atoms' charges, and gives any maximum of the density on a bond between two like atoms of a non-metal or metalloid to those atoms.", "Electrons between the atoms, as in an electride, count as an atom's unless the density has a maximum there.", "The remaining notes are on the crystal's structure and ground state.", "r²SCAN puts the magnetic metals Cr, Fe and Co too low in energy beside many of their compounds, so one that has been made can seem unstable, most of all where that element is among its competing phases.", "r²SCAN can give a metal moments that are too large, or that the real one lacks, and can choose the wrong order."], "caution": "The crystal's structure or ground state is in some doubt; see the notes after the results.", "structure": {"cell": {"a": 4.827, "c": 23.726}, "sites": [["Nb", "3a", 0, 0, 0], ["Nb", "6c", 0, 0, 0.1414], ["Fe", "3b", 0, 0, 0.5], ["Fe", "6c", 0, 0, 0.3327], ["Fe", "18h", 0.1654, 0.8346, 0.2485]], "relaxed_in": "r²SCAN", "starting_structure": "a calculated one from the Alexandria database"}, "values": {"mean_charges_e": {"Nb": 1.0, "Fe": -0.33}, "charges_of_unlike_sites_e": {"Nb1": 1.12, "Nb2": 0.95, "Fe1": -0.39, "Fe2": -0.28, "Fe3": -0.34}, "mean_basin_volumes_Å3": {"Nb": 15.1, "Fe": 12.7}}, "ground_state": {"method": "r²SCAN", "program": "our DFT code", "energy_above_hull_meV_per_atom": 91, "magnetic_order": "ferrimagnetic"}, "notes_on_the_results": {"notes": ["The remaining notes are on the crystal's structure and ground state.", "Another structure of this formula, one from the Materials Project in space group Fm-3m, lies 38 meV per atom below the crystal."]}, "run_times": {"this_property": ["Our DFT code, r²SCAN single point with Bader charges (12 atoms, 500 k-points, spin-polarised): 35 s on 16 vCPUs (Intel Xeon)."]}}